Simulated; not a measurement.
{"formula": "K2Tl3InBr6", "space_group": "C2/m", "property": "electric field gradients and quadrupole couplings", "method": {"name": "r²SCAN+rVV10", "program": "dft", "known_error": "In our tests on 74 crystals, 83 quadrupole couplings of various elements lay typically 10% from the measured ones, and within 25% four times in five, though small ones can be far off."}, "notes": ["The gradients are for atoms at rest. Vzz is the tensor's principal value of largest size. A coupling is the size of eQVzz/h, for the isotope's tabulated quadrupole moment Q (Stone, IAEA, INDC(NDS)-0833, 2021). A site's number counts its element's sites in the structure's order.", "Spin–orbit coupling is left out, which can move the gradients at and beside Tl and In. In our tests it moved some heavy elements' by next to nothing, and Bi's in Bi₂Se₃ by over half.", "We haven't compared a gradient at Tl1 and Tl2 with measurement, so the known error doesn't cover it.", "The remaining notes are on the crystal's structure and ground state.", "Without spin–orbit coupling, the gap in r²SCAN+rVV10 of a halide of Tl or Pb is typically about 10% too narrow.", "With spin–orbit coupling a gap in r²SCAN+rVV10 is usually too narrow, so it needn't be nearer the real one than the gap without."], "caution": "Some of these results are doubtful; see the notes after them.", "structure": {"cell": {"a": 20.283, "b": 4.631, "c": 9.337, "beta": 103.44}, "sites": [["K", "4i", 0.3331, 0, 0.1658], ["Tl", "2a", 0, 0, 0], ["Tl", "4i", 0.3339, 0, 0.6663], ["In", "2c", 0, 0, 0.5], ["Br", "4i", 0.167, 0, 0.5897], ["Br", "4i", 0.1682, 0, 0.0806], ["Br", "4i", 0.4971, 0, 0.2504]], "relaxed_in": "r²SCAN+rVV10", "starting_structure": "a calculated one from the Alexandria database"}, "values": {"sites": {"K": {"Vzz_1e21_V_per_m2": -0.063, "asymmetry": 0.58, "isotope": "39K", "quadrupole_coupling_size_MHz": 0.092, "highest_NQR_line_MHz": 0.049}, "Tl1": {"Vzz_1e21_V_per_m2": 1.83, "asymmetry": 0.41}, "Tl2": {"Vzz_1e21_V_per_m2": -0.93, "asymmetry": 0.89}, "In": {"Vzz_1e21_V_per_m2": 0.4, "asymmetry": 0.43, "isotope": "115In", "quadrupole_coupling_size_MHz": 7.39, "highest_NQR_line_MHz": 1.21}, "Br1": {"Vzz_1e21_V_per_m2": 3.59, "asymmetry": 0.21, "Vzz_axis": "along its bonds to In and Tl", "isotope": "79Br", "quadrupole_coupling_size_MHz": 26.8, "highest_NQR_line_MHz": 13.5}, "Br2": {"Vzz_1e21_V_per_m2": 0.65, "asymmetry": 0.28, "Vzz_axis": "at 63° to its shortest bond (to K)", "isotope": "79Br", "quadrupole_coupling_size_MHz": 4.83, "highest_NQR_line_MHz": 2.45}, "Br3": {"Vzz_1e21_V_per_m2": -3.44, "asymmetry": 0.08, "Vzz_axis": "along its bonds to K and Tl", "isotope": "79Br", "quadrupole_coupling_size_MHz": 25.7, "highest_NQR_line_MHz": 12.9}}}, "ground_state": {"method": "r²SCAN+rVV10", "program": "dft", "energy_above_hull_meV_per_atom": 31, "magnetic_order": "none"}, "notes_on_the_results": {"notes": ["By Löwdin's projections, Br1's p orbital along the axis of Vzz holds 1.79 electrons, and the two across it 1.85 each on average; Br2's p orbital along the axis of Vzz holds 1.85 electrons, and the two across it 1.86 each on average; Br3's p orbital along the axis of Vzz holds 1.85 electrons, and the two across it 1.78 each on average. These counts move charge from anions to cations, so they compare only between sites with like neighbours, and to about 0.03 electron. In our tests an imbalance of under 0.2 electron followed the gradient poorly.", "Where the asymmetry is near 1, Vzz's sign and axis say little."]}, "run_times": {"this_property": ["r²SCAN+rVV10 single point with electric field gradients (12 atoms, 96 k-points): 11 s on 16 vCPUs (Intel Xeon).", "r²SCAN+rVV10 single point (12 atoms, 96 k-points): 19 s on 16 vCPUs (Intel Xeon).", "Together these used 8.0 vCPU-minutes."]}}